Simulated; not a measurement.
{"formula": "AgZn2InS4", "space_group": "I-42m", "property": "orbital make-up of the electronic states", "method": {"name": "r²SCAN, with Löwdin's projections of the states", "program": "our DFT code", "known_error": "In our tests on 61 crystals, our DFT code and VASP agreed within 0.05 eV on a centre and 1 point on a share nine times in ten, but another choice of orbitals often changes a share by 10 to 60% of itself, and typically moves a centre by 0.1 eV, or by 0.3 for an early metal's d and 0.7 for a metal's p."}, "notes": ["Our DFT code projects the states on free atoms' orbitals, made orthogonal by Löwdin's method, and our own script averages over energy, so counts and shares are approximate.", "A shell's centre is the mean energy of the middle 80% of its filled states, over all its element's atoms, and its marks are the means around their 10% and 90% points. Its count includes its share of the bonds, so a formally empty shell has one too.", "In our tests against measurement (in arXiv:1505.05245 and arXiv:2007.11150), r²SCAN put the d states of Zn and Cd 1.6 to 3.2 eV too high.", "Energies are from the valence-band top, and states are counted down to −12 eV, or −17 for Zn 3d, In 5s, In 5p and S 3p. A shell may have gaps between its marks, so its centre is a mean and needn't be a level. Weight in a distant band can pull a mark far out, and the centre too.", "The shares of the highest filled and the lowest empty state are means over any states that are degenerate with them. Those within 0.3 eV can differ, since a flatter band nearby can outweigh that state.", "These states are calculated without spin–orbit coupling, which would split In 5p.", "The remaining notes are on the crystal's structure and ground state.", "r²SCAN puts Cu's and Ag's filled d levels too high, so such a compound's gap is typically 0.6 to 1.1 eV too narrow, and can close."], "caution": "Some of these results are doubtful; see the notes after them.", "structure": {"cell": {"a": 5.587, "c": 11.234}, "sites": [["Ag", "2a", 0, 0, 0], ["Zn", "4d", 0, 0.5, 0.25], ["In", "2b", 0, 0, 0.5], ["S", "8i", 0.2455, 0.2455, 0.3636]], "relaxed_in": "r²SCAN", "starting_structure": "a calculated one, made by putting other elements into a structure from the Materials Project or the Crystallography Open Database and relaxing it with the learned potential PET-OMat"}, "values": {"filled_shells": {"Ag 4d": {"electrons_per_atom": 9.8, "centre_eV": -2.71, "lower_mark_eV": -4.0, "upper_mark_eV": -0.7}, "Zn 3d": {"electrons_per_atom": 10.0, "centre_eV": -6.46, "lower_mark_eV": -6.7, "upper_mark_eV": -5.6}, "In 5s": {"electrons_per_atom": 0.9, "centre_eV": -6.86, "lower_mark_eV": -13.3, "upper_mark_eV": -3.7}, "In 5p": {"electrons_per_atom": 1.6, "centre_eV": null, "lower_mark_eV": null, "upper_mark_eV": -1.8}, "S 3p": {"electrons_per_atom": 5.0, "centre_eV": -2.85, "lower_mark_eV": -5.6, "upper_mark_eV": -0.6}}, "shares_within_0.3_eV_of_the_valence_band_top_percent": {"S 3p": 71, "Ag 4d": 23, "Zn 3d": 2, "In 5p": 1, "the rest": 3}, "shares_within_0.3_eV_of_the_conduction_band_bottom_percent": {"In 5s": 19, "S 3p": 13, "the rest": 67}, "shares_of_the_highest_filled_state_percent": {"S 3p": 74, "Ag 4d": 20, "Zn 3d": 3, "the rest": 3}, "shares_of_the_lowest_empty_state_percent": {"In 5s": 19, "S 3p": 5, "the rest": 75}}, "ground_state": {"method": "r²SCAN", "program": "our DFT code", "energy_above_hull_meV_per_atom": 18, "magnetic_order": "none"}, "notes_on_the_results": {"notes": ["Part of In 5p lies far down, among the s bands, which pull its lower mark down to −12.8 eV, and can pull its centre too, which comes out at −6.21 eV, so neither is given as a value.", "The rest of the states lies in shells that aren't named, such as most elements' outer s, or in no orbital, as between the atoms. At the conduction-band bottom it is so large that the named shells are a poor description. Most metals' empty p shells aren't projected on, so their neighbours' counts and shares take in part of that weight."]}, "run_times": {"this_property": ["Our DFT code, r²SCAN single point with density of states (8 atoms, 5×5×5 k-mesh, 11×11×11 k-mesh for the density of states): 9 s on 16 vCPUs (AMD EPYC)."]}}